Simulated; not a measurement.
{"formula": "SrAg2BiSb", "space_group": "P4/nmm", "property": "orbital make-up of the electronic states", "method": {"name": "r²SCAN+rVV10, with Löwdin's projections of the states", "program": "our DFT code", "known_error": "In our tests on 61 crystals, our DFT code and VASP agreed within 0.05 eV on a centre and 1 point on a share nine times in ten, but another choice of orbitals often changes a share by 10 to 60% of itself, and typically moves a centre by 0.1 eV, or by 0.3 for an early metal's d and 0.7 for a metal's p."}, "notes": ["Our DFT code projects the states on free atoms' orbitals, made orthogonal by Löwdin's method, and our own script averages over energy, so counts and shares are approximate.", "A shell's centre is the mean energy of the middle 80% of its filled states, over all its element's atoms, and its marks are the means around their 10% and 90% points. Its count includes its share of the bonds, so a formally empty shell has one too.", "Energies are from the Fermi level, and states are counted down to −12 eV, or −17 for Bi 6s, Bi 6p, Sb 5s and Sb 5p. A shell may have gaps between its marks, so its centre is a mean and needn't be a level. Weight in a distant band can pull a mark far out, and the centre too.", "Densities of states are of both spins, and are converged to about 5%, except beside narrow peaks and in dips. Those at the Fermi level are averaged over about 0.1 eV, so beside a steep edge they take in its tail.", "The rest of the states lies in shells that aren't named, such as most elements' outer s, or in no orbital, as between the atoms. Most metals' empty p shells aren't projected on, so their neighbours' counts and shares take in part of that weight.", "The empty d shell of Sr is projected on for the shares, and not for the counts.", "The d shell of Sr is wide enough to take in part of the neighbours' states, so its weight at the Fermi level can be too high.", "These states are calculated without spin–orbit coupling, which would split Bi 6p and Sb 5p."], "structure": {"origin_choice": 2, "cell": {"a": 4.7, "c": 12.112}, "sites": [["Sr", "2c", 0.25, 0.25, 0.228], ["Ag", "2a", 0.75, 0.25, 0], ["Ag", "2c", 0.25, 0.25, 0.648], ["Bi", "2b", 0.75, 0.25, 0.5], ["Sb", "2c", 0.25, 0.25, 0.8675]], "relaxed_in": "r²SCAN+rVV10", "starting_structure": "a calculated one from the Open Quantum Materials Database"}, "values": {"filled_shells": {"Ag 4d": {"electrons_per_atom": 9.8, "centre_eV": -5.08, "lower_mark_eV": -5.7, "upper_mark_eV": -4.0}, "Bi 6s": {"electrons_per_atom": 1.9, "centre_eV": -11.02, "lower_mark_eV": -12.7, "upper_mark_eV": -5.0}, "Bi 6p": {"electrons_per_atom": 3.6, "centre_eV": -2.99, "lower_mark_eV": -6.4, "upper_mark_eV": -0.7}, "Sb 5s": {"electrons_per_atom": 1.7, "centre_eV": -9.68, "lower_mark_eV": -10.3, "upper_mark_eV": -5.2}, "Sb 5p": {"electrons_per_atom": 4.4, "centre_eV": -2.7, "lower_mark_eV": -5.6, "upper_mark_eV": -0.7}}, "states_at_the_fermi_level_per_eV_per_atom": 0.24, "mean_states_per_eV_per_atom_in_ranges_from_the_fermi_level": {"−1.5 to 0 eV": 0.4, "−0.3 to 0 eV": 0.29, "0 to 0.3 eV": 0.2, "0 to 1.5 eV": 0.17}, "shares_at_the_fermi_level_percent": {"Bi 6p": 37, "Sb 5p": 30, "Sr 4d": 12, "Ag 4d": 10, "Bi 6s": 4, "Sb 5s": 1, "the rest": 6}, "states_at_the_fermi_level_per_eV_per_atom_of_its_element": {"Sr 4d": 0.14, "Ag 4d": 0.059, "Bi 6s": 0.046, "Bi 6p": 0.45, "Sb 5s": 0.01, "Sb 5p": 0.37}}, "ground_state": {"method": "r²SCAN+rVV10", "program": "our DFT code", "energy_above_hull_meV_per_atom": 55, "magnetic_order": "none"}, "notes_on_the_results": {"notes": ["Within 1.5 eV of the Fermi level the density of states, per eV and atom and averaged over about 0.1 eV, is highest (0.60) at the lower end of that range. Within 1.5 eV of the Fermi level it is lowest (0.11) at +0.85 eV."]}, "run_times": {"this_property": ["Our DFT code, r²SCAN+rVV10 single point with density of states, 2 runs (10 atoms, 192 k-points, 1,176-point k-mesh for the density of states): 24 to 32 s each on 16 vCPUs (AMD EPYC).", "Of these, the runs added for the analysis of the shells (methods run: r²SCAN+rVV10) used 8.5 vCPU-minutes.", "Of these, the runs added for the analysis of the Fermi level (methods run: r²SCAN+rVV10) used 6.4 vCPU-minutes.", "A calculation may also rest on runs that weren't added for it."]}}